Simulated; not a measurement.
{"step": "Si–H + H in a bond of the channel → bare Si + H₂, in a cell of charge −1", "site": "a dangling bond on Si, backed by two Si and one O", "place": "0.7 Å into the Si from interface 2, Si(001) under SiO₂", "stack": "SiO₂ on Si(001) (model 3)", "series": ["H that takes the H off one passivated site (at H111, a dangling bond on Si, backed by two Si and one O) in a stack of SiO₂ on Si(001) (model 3), by that H", "the step X–H + H in a bond of the channel → bare X + H₂, in a cell of charge −1 (X is the site's own atom), at the dangling bonds in a stack of SiO₂ on Si(001) (model 3)", "X–H + H in a bond of the channel → bare X + H₂, in a cell of charge −1 (X is the site's own atom), at the dangling bond that H111 leaves in a stack of SiO₂ on Si(001) (model 3), and in stacks of the same bonding, by the channel's share of Ge"], "model": "The clean cell has 208 atoms and is 10.9 × 10.9 Å in the plane. It repeats 18 Å of Si and 12 Å of amorphous SiO₂, with no vacuum. In the plane the Si has r²SCAN's lattice constant (a = 5.444 Å). The film is one small, fully bonded network of about 2.2 g/cm³, which stands in for the glass. The channel's atoms with one, two and three bonds to O number 2, 5 and 2 at interface 1, and 2, 5 and 0 at interface 2. The cell is one of 48 networks that were annealed by switching bonds under a model of springs, with six H atoms on chosen sorts of site. The learned potential PET-MAD relaxed the lowest, and r²SCAN chose among eight for a low energy, a clean gap, a small field in the channel and a usual density. The cell was aged until 47 anneals and pushes with PET-MAD proposed nothing that r²SCAN put 0.01 eV lower. r²SCAN then relaxed its atoms and its period. A real interface has many local structures, and this is only one. The disorder of so small a cell leaves a built-in field of about 0.5 V/nm in the film, in HSE06, which shifts its levels with depth.", "method": "Plane-wave PAW DFT in our DFT code, with waves that fade out about a cutoff of 510 eV and end at 561, the one k-point (¼, ¼, ¼) and 0.01 eV of Gaussian smearing. A model of springs sketched routes for this step, with its possible partners and the sides from which they meet. A learned potential followed those, and proposed 4 routes. The meta-GGA r²SCAN took a single point at each one's top, and relaxed the ends of each, with all atoms free in a fixed lattice. It ran a climbing-image nudged elastic band of five inner images on 2 of them, and the one with about the lowest top is given, with a preference for the named bonds and for low ends. The screened hybrid HSE06 then relaxed that route's ends and band again. The values in the double range-separated hybrid HISS are single points on HSE06's structures. A charge's periodic images are removed by this study's own solution of Komsa and Pasquarello's model for layered dielectrics. A band edge is the bulk's in the same functional, lined up by the potential in its layer. Every functional's start, top and end were solved with a search for lower electronic states. This is one step at one site of one model, and another mechanism can be lower. The energies have no vibrations, tunnelling or temperature.", "known_errors": "Against 10 measured activation energies of H₂'s reaction with dangling bonds and of the H's loss, with zero-point terms, HSE06 was 0.35 eV off on average (16% of their size). That missed our marks, but beat predicting no change between like cases. The others' mean misses were: HISS 0.36 eV (17%), r²SCAN 0.39 eV (18%). At the Si and Ge of a channel, its barriers counted from H₂ in the gas were on average 0.33 eV too low (21%), and its energies to free an H atom 0.48 eV too high (18%). Some of the measured barriers count from H₂ dissolved in the oxide, which could move that first error by 0.1 eV (6%) either way. Those are all in Si, SiGe, SiC or SiO₂, and no other material's, passivant's or step's energy was checked. This stack's HSE06 barrier for holes from Si into amorphous SiO₂, as a mean over its interfaces, is 0.69 eV (15%) under the median of 4 laboratories' measurements. This stack's HSE06 barrier for electrons from the valence edge of Si into amorphous SiO₂, as a mean over its interfaces, is 0.55 eV (13%) under the median of 2 laboratories' measurements. In 162 cases drawn at random, a wider search from another seed found a top over 0.1 eV lower in r²SCAN for 11, by up to 1.05 eV (65% of its barrier). In 124 cases, VASP's r²SCAN barrier on the same structures differed by 0.01 eV on average (0.9%). A site alone was relaxed once from the clean stack's structure, with no search for lower forms. ", "notes": ["In HSE06 and r²SCAN H210 starts on Si2 alone, and not midway in a bond.", "In HSE06 the path from the end has to climb at least 0.44 eV out of a well past the top, which is more than its barrier. So no rate is given that way.", "In HSE06 the path passes a well of at least 0.44 eV, so it is more than one step, and only one of its tops was climbed.", "In r²SCAN the path passes a well of at least 0.31 eV, so it is more than one step, and only one of its tops was climbed.", "In r²SCAN another route's end, with the products placed otherwise, lies 0.18 eV under this one's, so the barrier from there is that much higher."], "conventions": "The reaction energy is the end's less the start's. Each is this route's own local minimum, with the reactants or the products side by side, and their lowest form can lie well under it. Atoms keep their numbers in the clean stack, but for added ones and the site's own H, which follow those, and z runs across the layers. Each near atom is given in one periodic image, so a bond may cross the cell's edge. An IAO charge is an atom's charge in our DFT code's intrinsic atomic orbitals. This thin cell's gap is wider than the bulk's, so it can hold a carrier on atoms that it would leave in a thick layer.", "bonds_in_HSE06": {"broken": ["Si1–H209", "Si2–H210"], "formed": ["H209–H210"]}, "barrier_eV": {"HSE06": 1.06, "HISS": 1.22, "r²SCAN": 1.0}, "reverse_barrier_eV": {"HSE06": 0.19, "HISS": 0.26, "r²SCAN": 0.14}, "reaction_energy_eV": {"HSE06": 0.87, "HISS": 0.96, "r²SCAN": 0.86}, "eV over the neutral dangling bond alone, H₂ in the gas and an electron at the conduction edge of Si": {"start": {"HSE06": -0.01, "HISS": -0.04, "r²SCAN": 0.03}, "top": {"HSE06": 1.05, "HISS": 1.19, "r²SCAN": 1.03}, "end": {"HSE06": 0.86, "HISS": 0.93, "r²SCAN": 0.89}}, "agreement_of_the_functionals": {"spread_of_the_barrier": "0.22 eV, or 21% of HSE06's barrier", "all_give_the_reaction_energy_one_sign": true}, "paths": {"HSE06": {"distance_along_it_angstrom": [0.0, 0.92, 1.7, 2.68, 3.47, 4.34, 5.41], "uncorrected_energy_eV": [0.0, 0.23, 0.47, 0.03, 0.15, 1.09, 0.88], "lengths_angstrom": {"Si1–H209": [1.47, 1.46, 1.46, 1.46, 1.47, 1.85, 2.36], "Si2–H210": [1.53, 1.57, 2.18, 2.82, 2.74, 2.62, 2.71], "Si12–H210": [2.7, 2.31, 1.66, 1.54, 1.54, 1.99, 2.43], "H209–H210": [2.44, 2.27, 2.4, 2.26, 1.9, 0.93, 0.76]}}, "r²SCAN": {"distance_along_it_angstrom": [0.0, 0.86, 1.74, 2.55, 3.42, 4.2, 5.24], "uncorrected_energy_eV": [0.0, 0.2, 0.37, 0.06, 0.23, 1.04, 0.88], "lengths_angstrom": {"Si1–H209": [1.47, 1.47, 1.46, 1.46, 1.47, 1.86, 2.36], "Si2–H210": [1.53, 1.57, 2.28, 2.77, 2.68, 2.61, 2.69], "Si12–H210": [2.7, 2.34, 1.63, 1.54, 1.55, 2.03, 2.49], "H209–H210": [2.44, 2.28, 2.36, 2.28, 1.81, 0.92, 0.76]}}}, "hydrogen's_vibrations_in_r²SCAN": {"moving_atoms_with_all_others_held": ["H209", "H210"], "harmonic_modes_per_cm": {"start": [674, 771, 800, 1049, 1900, 2261], "top": ["127i", 559, 805, 1099, 1143, 1608], "end": [340, 484, 658, 675, 734, 3916]}, "zero_point_energy_to_add_eV": {"barrier": {"H": -0.139, "D": -0.098}, "reverse_barrier": {"H": -0.099, "D": -0.07}, "reaction_energy": {"H": -0.04, "D": -0.028}}}, "rates": {"about": "Estimates as (kT/h) exp(−barrier/kT), with any zero-point term above, and with no entropy or tunnelling. They are for atoms that already lie as at that end, so the supply of a reactant isn't in them. A barrier under 0.15 eV has none, nor has a path with no top between its ends, or an end that is held or that lies over a dip. The isotope ratio is from the harmonic partition functions of the modes above. An error of 0.1 eV is a factor of 18 at 125 °C, and of 6 at 400 °C.", "forward at 125 °C": {"log10_per_second": {"HSE06": 1.3, "HISS": -0.8, "r²SCAN": 2.0}, "spread_in_decades": 2.8, "rate_over_that_with_D_for_every_moving_H": 3.3}, "forward at 400 °C": {"log10_per_second": {"HSE06": 6.3, "HISS": 5.1, "r²SCAN": 6.7}, "spread_in_decades": 1.6, "rate_over_that_with_D_for_every_moving_H": 2.1}}, "electrons_in_HSE06": {"gap of Si, eV": 1.13, "start": {"iao_charges": {"H209": -0.12, "H210": -0.25, "Si1": 0.7, "Si2": 0.96, "Si12": -0.17}, "localised orbitals over the valence edge of Si": [{"eV": 0.49, "spin": "both", "filling": 1.0, "largest_shares": {"Si13": 0.15, "Si12": 0.14, "Si2": 0.08, "H210": 0.05}}]}, "top": {"iao_charges": {"H209": 0.0, "H210": -0.16, "Si1": 0.41, "Si2": 1.04, "Si12": -0.1}, "localised orbitals over the valence edge of Si": [{"eV": 1.03, "spin": "both", "filling": 1.0, "largest_shares": {"Si1": 0.21, "H210": 0.12, "H209": 0.1, "Si10": 0.05}}]}, "end": {"iao_charges": {"H209": 0.03, "H210": -0.07, "Si1": 0.22, "Si2": 1.04, "Si12": -0.15}, "localised orbitals over the valence edge of Si": [{"eV": 0.92, "spin": "both", "filling": 1.0, "largest_shares": {"Si1": 0.38, "Si9": 0.09, "Si10": 0.08, "O154": 0.06}}]}}, "ends_in_HSE06": {"start": [{"atom": "H209", "bonds_angstrom": {"Si1": 1.47}}, {"atom": "H210", "bonds_angstrom": {"Si2": 1.532}}, {"atom": "Si1", "bonds_angstrom": {"H209": 1.47, "O154": 1.639, "Si9": 2.335, "Si10": 2.343}, "bond_angles_degrees": [102.2, 105.4, 107.4, 109.8, 115.5, 116.9]}, {"atom": "Si2", "bonds_angstrom": {"H210": 1.532, "O175": 1.685, "O187": 1.717, "Si12": 2.422, "Si13": 2.473}}, {"atom": "Si12", "bonds_angstrom": {"Si20": 2.37, "Si17": 2.377, "Si3": 2.39, "Si2": 2.422}, "bond_angles_degrees": [101.5, 107.1, 107.4, 113.2, 113.2, 114.0]}], "end": [{"atom": "H209", "bonds_angstrom": {"H210": 0.761}}, {"atom": "H210", "bonds_angstrom": {"H209": 0.761}}, {"atom": "Si1", "bonds_angstrom": {"O154": 1.695, "Si10": 2.393, "Si9": 2.405}, "bond_angles_degrees": [97.2, 99.3, 104.3]}, {"atom": "Si2", "bonds_angstrom": {"O187": 1.645, "O175": 1.656, "Si13": 2.327, "Si12": 2.386}, "bond_angles_degrees": [96.9, 104.0, 105.4, 111.4, 118.4, 121.3]}, {"atom": "Si12", "bonds_angstrom": {"Si2": 2.386, "Si17": 2.391, "Si20": 2.394, "Si3": 2.405}, "bond_angles_degrees": [101.6, 102.9, 107.5, 111.7, 114.7, 116.7]}]}, "near_atoms_in_HSE06_angstrom": {"start": {"H210": [1.14, 0.36, -0.95], "H209": [0.1, -1.79, -0.44], "Si12": [1.0, 1.28, 1.58], "Si2": [2.28, -0.04, 0.0], "O156": [-2.41, 0.11, -0.73], "O187": [2.38, -1.57, -0.78], "Si1": [-0.52, -2.81, 0.42], "Si139": [-1.79, 1.18, -1.77], "O160": [-1.0, 2.36, -1.01], "O207": [-0.78, 0.41, -2.76], "Si3": [-0.19, 2.92, 0.32], "Si17": [-0.38, -0.04, 3.0], "Si9": [-1.83, -1.52, 1.85], "O178": [0.79, -1.74, -2.98], "Si133": [2.3, -1.64, -2.38], "O175": [3.47, 0.93, -0.68], "Si142": [-0.3, -0.8, -3.69], "O154": [-1.3, -3.86, -0.57], "O205": [0.94, 4.04, -0.15], "O181": [3.0, -0.29, -2.97], "Si128": [3.67, 1.03, -2.27], "Si13": [3.67, -1.3, 1.61], "Si20": [2.35, 2.64, 2.97], "Si10": [0.98, -4.12, 1.66], "Si129": [-2.19, -4.42, -1.78]}, "top, those over 0.1 Å from the start": {"H210": [0.0, 0.0, 0.0], "H209": [-0.08, -0.92, -0.11], "Si12": [0.9, 1.14, 1.37], "Si2": [2.6, -0.09, 0.3], "O156": [-2.51, 0.16, -0.78], "O187": [2.18, -1.29, -0.75], "Si1": [-0.4, -2.69, 0.32], "O160": [-1.07, 2.44, -1.05], "Si133": [2.22, -1.53, -2.34], "O154": [-1.17, -3.74, -0.71], "O181": [2.93, -0.19, -2.95], "Si13": [3.84, -1.4, 1.76], "Si20": [2.31, 2.55, 2.88]}, "end, those over 0.1 Å from the start": {"H210": [0.01, 0.21, -0.41], "H209": [-0.15, -0.53, -0.48], "Si2": [2.59, -0.05, 0.33], "O156": [-2.54, 0.18, -0.81], "O187": [2.12, -1.23, -0.7], "Si1": [-0.39, -2.82, 0.08], "Si139": [-1.87, 1.23, -1.81], "O207": [-0.85, 0.5, -2.82], "Si9": [-1.69, -1.62, 1.71], "O178": [0.72, -1.65, -2.97], "Si133": [2.17, -1.51, -2.29], "O175": [3.41, 1.03, -0.63], "Si142": [-0.38, -0.75, -3.72], "O154": [-1.44, -4.02, -0.48], "O181": [2.91, -0.19, -2.91], "Si13": [3.83, -1.41, 1.76]}}, "other_routes_in_r²SCAN": ["Its top lies 0.00 eV over the given one's."], "run_times": ["r²SCAN relaxation in our DFT code (208 atoms): 37 s on 16 vCPUs (AMD EPYC).", "r²SCAN single point with a search for lower states in our DFT code, 2 runs (207 to 208 atoms): 67 to 126 s each on 16 vCPUs (AMD EPYC).", "sketches of the reaction's routes from a model of springs: 5 s on 2 vCPUs (AMD EPYC).", "searches for saddles and their ends with a learned potential, and not DFT (209 atoms): 73 s on one shared H100.", "r²SCAN single point in our DFT code, 4 runs (209 atoms): 23 to 41 s each on 16 vCPUs (AMD EPYC, Intel Xeon 6975P-C).", "r²SCAN relaxation of a reaction's end in our DFT code, 9 runs (207 to 209 atoms): 67 to 131 s each on 16 vCPUs (AMD EPYC, Intel Xeon, Intel Xeon 6975P-C).", "r²SCAN elastic band in our DFT code, 2 runs (209 atoms): 28 to 51 s each on one H100.", "r²SCAN single point with a search for lower states in our DFT code, 3 runs (209 atoms): 10 to 13 s each on one H100.", "HSE06 relaxation in our DFT code (208 atoms): 17 s on one H200.", "HSE06 single point with a search for lower states in our DFT code, 2 runs (207 to 208 atoms): 24 to 27 s each on one H200.", "HSE06 relaxation of a reaction's end in our DFT code, 2 runs (209 atoms): 13 s each on one H100.", "HSE06 elastic band in our DFT code (209 atoms): 80 s on one H100.", "HSE06 single point with a search for lower states in our DFT code, 3 runs (209 atoms): 26 to 27 s each on one H100.", "HSE06 relaxation of a reaction's end in our DFT code (207 atoms): 18 s on one H200.", "HISS single point with a search for lower states in our DFT code, 3 runs (209 atoms): 41 to 42 s each on one H100.", "HISS single point with a search for lower states in our DFT code, 2 runs (207 to 208 atoms): 38 to 50 s each on one H200.", "r²SCAN displacements of hydrogen in our DFT code, 3 runs (209 atoms): 302 to 379 s each on 16 vCPUs (AMD EPYC 9755, Intel Xeon 6975P-C)."]}